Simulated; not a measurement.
{"formula": "Ni2Si", "space_group": "Pnma", "property": "phonon spectrum", "method": {"name": "harmonic phonons by finite displacements in r²SCAN", "program": "The DFT code for the forces and phonopy 4.13 for the interpolation, with our own scripts for the force constants and sums", "known_error": "In our tests on crystals that r²SCAN makes metals without moments, the entropy at 298 K was typically 2% from the measured one and at worst 13% too low (13 crystals), the highest optical frequency at Γ, without any longitudinal shift, typically 4% and at worst 14% (14), and the zone's boundary wasn't tested."}, "notes": ["The force constants are from frozen waves at 8 distinct wavevectors, on a superlattice that is at least 7 Å across.", "The electrons are smeared by 0.15 eV, which weakens any anomaly that comes from the Fermi surface.", "On a superlattice under 10 Å across the displacements may be off by 5% or more, since it has few of the long waves on which they rest.", "The sums over the modes are given whether or not the crystal survives to each temperature, and leave out anharmonicity, thermal expansion and the electrons' part.", "The k-points can move a metal's low modes far: in our tests a denser mesh raised one by half in one metal, and made a large imaginary one real in another.", "An instability that the Fermi surface causes between the calculated wavevectors could be missed, as could a weak one to a uniform strain.", "The Debye temperature is that of a Debye spectrum with the same mean frequency, and can lie far from the usual one, which rests on the sound waves.", "The dispersion's lines are in the reciprocal axes of the conventional cell, and run from Γ up to the wave that doubles the primitive cell. A point with * is interpolated, which is least sure for the lowest branches, and can make a real mode imaginary. On a superlattice under 10 Å across, a low mode with * can be off by half or more, as one was in our test of HfVGe.", "Wavevectors q are in the reciprocal axes of the conventional cell."], "structure": {"cell": {"a": 4.935, "b": 3.698, "c": 7.006}, "sites": [["Ni", "4c", 0.042, 0.25, 0.2058], ["Ni", "4c", 0.1707, 0.25, 0.56], ["Si", "4c", 0.2102, 0.25, 0.8857]], "relaxed_in": "r²SCAN", "starting_structure": "a measured one from the Crystallography Open Database"}, "values": {"has_imaginary_modes": false, "highest_frequency_cm-1": 415, "optical_frequencies_at_gamma_cm-1": [111, 112, 123, 150, 152, 162, 165, 177, 178, 197, 201, 203, 203, 207, 217, 225, 232, 238, 241, 271, 280, 283, 285, 308, 315, 382, 386, 387, 387, 388, 391, 395, 398], "frequencies_at_zone_boundary_cm-1": {"q = (0, 0, 1/2)": [66, 66, 71, 71, 145, 145, 163, 163, 164, 164, 180, 180, 186, 186, 195, 195, 205, 205, 223, 223, 226, 226, 273, 273, 288, 288, 316, 316, 386, 386, 386, 386, 392, 392, 396, 396], "q = (1/2, 0, 0)": [70, 70, 106, 106, 112, 112, 161, 161, 163, 163, 169, 169, 190, 190, 196, 196, 214, 214, 242, 242, 246, 246, 260, 260, 299, 299, 315, 315, 387, 387, 388, 388, 393, 393, 396, 396], "q = (1/2, 0, 1/2)": [81, 81, 106, 106, 138, 138, 145, 145, 159, 159, 175, 175, 181, 181, 209, 209, 217, 217, 237, 237, 240, 240, 240, 240, 302, 302, 313, 313, 386, 386, 389, 389, 392, 392, 398, 398], "q = (1/2, 1/2, 0)": [91, 91, 91, 91, 147, 147, 147, 147, 173, 173, 173, 173, 206, 206, 206, 206, 219, 219, 219, 219, 258, 258, 258, 258, 303, 303, 303, 303, 388, 388, 388, 388, 404, 404, 404, 404], "q = (1/2, 1/2, 1/2)": [92, 92, 92, 92, 147, 147, 147, 147, 182, 182, 182, 182, 191, 191, 191, 191, 220, 220, 220, 220, 253, 253, 253, 253, 307, 307, 307, 307, 391, 391, 391, 391, 402, 402, 402, 402], "q = (0, 1/2, 0)": [128, 128, 143, 143, 147, 147, 149, 149, 158, 158, 166, 166, 174, 174, 180, 180, 205, 205, 238, 238, 244, 244, 267, 267, 289, 289, 304, 304, 385, 385, 387, 387, 398, 398, 415, 415], "q = (0, 1/2, 1/2)": [140, 140, 144, 144, 150, 150, 153, 153, 166, 166, 173, 173, 175, 175, 181, 181, 200, 200, 229, 229, 241, 241, 264, 264, 291, 291, 307, 307, 388, 388, 389, 389, 400, 400, 414, 414]}, "dispersion_cm-1": {"(ζ, 0, 0)": {"ζ = 0": [0, 0, 0, 111, 112, 123, 150, 152, 162, 165, 177, 178, 197, 201, 203, 203, 207, 217, 225, 232, 238, 241, 271, 280, 283, 285, 308, 315, 382, 386, 387, 387, 388, 391, 395, 398], "ζ = 1/4*": [45, 58, 81, 103, 112, 118, 148, 156, 164, 164, 172, 183, 184, 186, 190, 206, 214, 228, 236, 240, 243, 243, 255, 275, 291, 296, 306, 318, 385, 386, 386, 388, 390, 393, 395, 396], "ζ = 1/2": [70, 70, 106, 106, 112, 112, 161, 161, 163, 163, 169, 169, 190, 190, 196, 196, 214, 214, 242, 242, 246, 246, 260, 260, 299, 299, 315, 315, 387, 387, 388, 388, 393, 393, 396, 396]}, "(0, ζ, 0)": {"ζ = 0": [0, 0, 0, 111, 112, 123, 150, 152, 162, 165, 177, 178, 197, 201, 203, 203, 207, 217, 225, 232, 238, 241, 271, 280, 283, 285, 308, 315, 382, 386, 387, 387, 388, 391, 395, 398], "ζ = 1/4*": [69, 80, 126, 132, 132, 140, 146, 154, 157, 158, 174, 175, 176, 185, 188, 194, 215, 215, 226, 236, 241, 251, 266, 276, 281, 291, 303, 312, 381, 382, 387, 388, 396, 398, 402, 406], "ζ = 1/2": [128, 128, 143, 143, 147, 147, 149, 149, 158, 158, 166, 166, 174, 174, 180, 180, 205, 205, 238, 238, 244, 244, 267, 267, 289, 289, 304, 304, 385, 385, 387, 387, 398, 398, 415, 415]}, "(0, 0, ζ)": {"ζ = 0": [0, 0, 0, 111, 112, 123, 150, 152, 162, 165, 177, 178, 197, 201, 203, 203, 207, 217, 225, 232, 238, 241, 271, 280, 283, 285, 308, 315, 382, 386, 387, 387, 388, 391, 395, 398], "ζ = 1/4*": [34, 37, 78, 98, 99, 137, 158, 162, 163, 164, 178, 179, 191, 196, 199, 203, 210, 214, 219, 220, 235, 236, 272, 275, 283, 290, 312, 316, 384, 386, 386, 387, 390, 392, 395, 397], "ζ = 1/2": [66, 66, 71, 71, 145, 145, 163, 163, 164, 164, 180, 180, 186, 186, 195, 195, 205, 205, 223, 223, 226, 226, 273, 273, 288, 288, 316, 316, 386, 386, 386, 386, 392, 392, 396, 396]}}, "density_of_states": {"bin_width_cm-1": 25, "percent_of_modes": [0, 0, 2, 3, 5, 8, 11, 13, 9, 9, 6, 5, 6, 0, 0, 18, 4]}, "mean_frequency_cm-1": 241, "mean_frequency_by_element_cm-1": {"Ni": 201, "Si": 319}, "debye_temperature_of_the_mean_frequency_K": 462, "widest_gap_cm-1": 62, "branch_groups": [{"branches": 28, "range_cm-1": [0, 318], "kinetic_energy_percent": {"Ni": 80, "Si": 20}}, {"branches": 8, "range_cm-1": [380, 415], "kinetic_energy_percent": {"Si": 82, "Ni": 18}}], "zero_point_energy_meV_per_atom": 44.8, "vibrational_free_energy_meV_per_atom": {"50 K": 45, "100 K": 43, "200 K": 31, "298 K": 9, "600 K": -98, "1000 K": -298}, "vibrational_entropy_J_per_K_mol_atoms": {"50 K": 1.3, "100 K": 6.2, "200 K": 16.9, "298 K": 25.2, "600 K": 41.5, "1000 K": 54.0}, "isochoric_heat_capacity_J_per_K_mol_atoms": {"50 K": 3.5, "100 K": 11.2, "200 K": 19.2, "298 K": 22.0, "600 K": 24.2, "1000 K": 24.7}, "isochoric_specific_heat_at_298_K_J_per_g_K": 0.454, "mean_on_site_force_constant_N_per_m": {"Ni": 160, "Si": 184}, "rms_displacement_along_one_axis_at_298_K_Å": {"Ni": 0.074, "Si": 0.076}, "rms_displacement_along_one_axis_at_0_K_Å": {"Ni": 0.041, "Si": 0.048}, "rms_displacement_by_axis_at_298_K_Å": {"Ni": {"a": 0.076, "b": 0.073, "c": 0.072}, "Si": {"a": 0.088, "b": 0.065, "c": 0.072}}}, "measured": ["Measured: heat capacity 16.8 cal/(mol K) (293 K).", "Measured: heat capacity 72.57 J/(mol K) (298.15 K)."], "ground_state": {"method": "r²SCAN", "program": "dft", "energy_above_hull_meV_per_atom": 0, "magnetic_order": "none"}, "notes_on_the_results": {"notes": ["The zone's boundary is listed only where a wave doubles the cell. The softest mode there has 82% of its kinetic energy on Ni and 18% on Si, and moves the atoms mostly along a."]}, "run_times": {"this_property": ["r²SCAN single point (12 atoms, 576 k-points): 26 s on 4 vCPUs (AMD EPYC).", "r²SCAN single point, 50 runs: from 36 s (12 atoms, 576 k-points) to 3.5 min (24 atoms, 288 k-points) on 16 vCPUs, summing to 79 min.", "phonopy, phonon spectrum and thermal properties from given force constants (12 atoms): 2 s on 4 vCPUs (AMD EPYC).", "phonopy, phonon density of states from given force constants (12 atoms): 1 s on 4 vCPUs (AMD EPYC).", "phonopy, phonon dispersion from given force constants (12 atoms): 1 s on 4 vCPUs (AMD EPYC).", "Together these used 21 vCPU-hours."]}}